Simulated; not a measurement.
{"material": "amorphous Si₀.₉Zn₀.₁O₁.₉ on GaN", "family": "amorphous insulators on GaN and silicon carbide", "design": {"channel": "GaN", "host": "Si", "guest": "Zn", "share": 0.1, "nitrogen": 0}, "what": "one periodic stack of amorphous Si₀.₉Zn₀.₁O₁.₉ and GaN(0001), with two interfaces", "formula": "Ga120Zn4H18N120O89Si38", "method": "Quenched from the melt with the learned potential PET-MAD, and partly relaxed in r²SCAN with the channel's inner planes held. The barriers use this stack's line-up, HSE06 edges for the channel, and dielectric-dependent PBE0 edges for the vibrating glass. The channel is two mirrored halves, whose backs are capped with hydrogen and face each other across a gap.", "check_against_measurements": {"summary": "Barriers for holes were compared with 18 photoemission values from three groups, mostly of simple oxides on GaN. A change of insulator within one group's values was 0.63 eV off, against 1.03 eV for predicting no change, but among the metal oxides alone it was hardly better than predicting no change. Barriers for electrons failed the same check (1.6 eV off, no better than no change), and oxynitrides, the interface's own dipole and the other properties are unchecked.", "properties": {"barrier for holes": {"bar": "missed, with an error in a change of 0.63 eV, where 0.5 was allowed and predicting no change gives 1.03", "least_change_taken_as_resolved": "0.65 eV"}}, "failed": {"barrier for electrons": "an error in a change of 1.63 eV, against a bar of 0.50 and 1.60 for predicting no change"}}, "known_limit": "Against 12 measured cases on GaN and SiC, ten of this method's conduction edges were within about 0.8 eV, as often high as low. MgO's was about 3 eV too low, and that of an oxide of Al and Ti 1.5 eV too high. So a change in the barrier for electrons between insulators was no better than predicting none.", "caveats": ["By our own rule, a cell is partly crystallised if its cations' strongest Bragg peak is over half a perfect crystal's. Glassy ones have 0.15 to 0.4 of it, and some lie between.", "The hybrid's gaps of these glasses can miss those of real films by about 2 eV either way. Silica's is 9.9 eV against a measured 8.9 (Afanas'ev and Stesmans, 2000), and MgO's barriers on GaN are 2.3 eV for holes and 0.1 for electrons, against a measured 1.2 and 2.8 (Supardan and colleagues, 2019)."], "against_photoemission": "This very pair wasn't compared. In the check's SiO₂ on GaN, the barrier for holes is within 0.1 eV of the median of 2 series of measurements (whose values span 1.2 eV). This design may miss by another amount.", "quench_ps": 13.8, "partly_crystallised": false, "strongest_bragg_peak_of_the_cations": 0.211, "barriers_ev": {"electrons": 2.642, "holes": 3.101}, "r2scan_gap_at_one_k_point_ev": 1.9, "largest_force_left_ev_angstrom": 0.033, "structure_from_learned_potential": {"lattice_angstrom": [[9.567, 5.524, 0.0], [-9.567, 5.524, 0.0], [0.0, 0.0, 47.136]], "sites_fractional": [["Ga", 0.9971, 0.4989, 0.5912], ["Ga", 0.175, 0.8324, 0.5945], ["Ga", 0.0118, 0.0066, 0.5922], ["Ga", 0.1684, 0.3441, 0.5942], ["Ga", 0.3244, 0.6776, 0.5933], ["Ga", 0.3248, 0.1562, 0.5952], ["Ga", 0.5034, 0.5089, 0.5984], ["Ga", 0.6771, 0.8413, 0.5997], ["Ga", 0.5052, 0.0002, 0.596], ["Ga", 0.6684, 0.3334, 0.5967], ["Ga", 0.8426, 0.6725, 0.5962], ["Ga", 0.8372, 0.1739, 0.5908], ["N", 0.1577, 0.6627, 0.5773], ["N", 0.3407, 0.0008, 0.5807], ["N", 0.1709, 0.1771, 0.581], ["N", 0.3384, 0.5114, 0.5833], ["N", 0.5075, 0.8339, 0.5829], ["N", 0.4967, 0.3326, 0.5856], ["N", 0.6736, 0.6734, 0.584], ["N", 0.8403, 0.0036, 0.5822], ["N", 0.6643, 0.1682, 0.5814], ["N", 0.8257, 0.4994, 0.5812], ["N", 0.0094, 0.8393, 0.5813], ["N", 0.0044, 0.338, 0.578], ["Ga", 0.1658, 0.6663, 0.5379], ["Ga", 0.3345, 0.9997, 0.54], ["Ga", 0.1675, 0.1685, 0.5396], ["Ga", 0.3345, 0.5019, 0.5409], ["Ga", 0.502, 0.8337, 0.541], ["Ga", 0.4999, 0.3336, 0.5416], ["Ga", 0.6677, 0.6681, 0.5417], ["Ga", 0.8332, 0.9992, 0.5401], ["Ga", 0.6649, 0.1669, 0.54], ["Ga", 0.8317, 0.4998, 0.54], ["Ga", 0.0013, 0.8331, 0.5399], ["Ga", 0.0013, 0.3345, 0.5383], ["N", 0.0, 0.5, 0.5266], ["N", 0.1667, 0.8333, 0.5266], ["N", 0.0, 0.0, 0.5266], ["N", 0.1667, 0.3333, 0.5266], ["N", 0.3333, 0.6667, 0.5266], ["N", 0.3333, 0.1667, 0.5266], ["N", 0.5, 0.5, 0.5266], ["N", 0.6667, 0.8333, 0.5266], ["N", 0.5, 0.0, 0.5266], ["N", 0.6667, 0.3333, 0.5266], ["N", 0.8333, 0.6667, 0.5266], ["N", 0.8333, 0.1667, 0.5266], ["Ga", 0.0, 0.5, 0.485], ["Ga", 0.1667, 0.8333, 0.485], ["Ga", 0.0, 0.0, 0.485], ["Ga", 0.1667, 0.3333, 0.485], ["Ga", 0.3333, 0.6667, 0.485], ["Ga", 0.3333, 0.1667, 0.485], ["Ga", 0.5, 0.5, 0.485], ["Ga", 0.6667, 0.8333, 0.485], ["Ga", 0.5, 0.0, 0.485], ["Ga", 0.6667, 0.3333, 0.485], ["Ga", 0.8333, 0.6667, 0.485], ["Ga", 0.8333, 0.1667, 0.485], ["N", 0.1667, 0.6667, 0.4715], ["N", 0.3333, 1.0, 0.4715], ["N", 0.1667, 0.1667, 0.4715], ["N", 0.3333, 0.5, 0.4715], ["N", 0.5, 0.8333, 0.4715], ["N", 0.5, 0.3333, 0.4715], ["N", 0.6667, 0.6667, 0.4715], ["N", 0.8333, 1.0, 0.4715], ["N", 0.6667, 0.1667, 0.4715], ["N", 0.8333, 0.5, 0.4715], ["N", 0.0, 0.8333, 0.4715], ["N", 1.0, 0.3333, 0.4715], ["Ga", 0.1667, 0.6667, 0.43], ["Ga", 0.3333, 1.0, 0.43], ["Ga", 0.1667, 0.1667, 0.43], ["Ga", 0.3333, 0.5, 0.43], ["Ga", 0.5, 0.8333, 0.43], ["Ga", 0.5, 0.3333, 0.43], ["Ga", 0.6667, 0.6667, 0.43], ["Ga", 0.8333, 1.0, 0.43], ["Ga", 0.6667, 0.1667, 0.43], ["Ga", 0.8333, 0.5, 0.43], ["Ga", 0.0, 0.8333, 0.43], ["Ga", 1.0, 0.3333, 0.43], ["N", 0.0, 0.5, 0.4164], ["N", 0.1667, 0.8333, 0.4164], ["N", 0.0, 0.0, 0.4164], ["N", 0.1667, 0.3333, 0.4164], ["N", 0.3333, 0.6667, 0.4164], ["N", 0.3333, 0.1667, 0.4164], ["N", 0.5, 0.5, 0.4164], ["N", 0.6667, 0.8333, 0.4164], ["N", 0.5, 0.0, 0.4164], ["N", 0.6667, 0.3333, 0.4164], ["N", 0.8333, 0.6667, 0.4164], ["N", 0.8333, 0.1667, 0.4164], ["Ga", 0.0, 0.5, 0.3749], ["Ga", 0.1667, 0.8333, 0.3749], ["Ga", 0.0, 0.0, 0.3749], ["Ga", 0.1667, 0.3333, 0.3749], ["Ga", 0.3333, 0.6667, 0.3749], ["Ga", 0.3333, 0.1667, 0.3749], ["Ga", 0.5, 0.5, 0.3749], ["Ga", 0.6667, 0.8333, 0.3749], ["Ga", 0.5, 0.0, 0.3749], ["Ga", 0.6667, 0.3333, 0.3749], ["Ga", 0.8333, 0.6667, 0.3749], ["Ga", 0.8333, 0.1667, 0.3749], ["N", 0.1667, 0.6667, 0.3613], ["N", 0.3333, 1.0, 0.3613], ["N", 0.1667, 0.1667, 0.3613], ["N", 0.3333, 0.5, 0.3613], ["N", 0.5, 0.8333, 0.3613], ["N", 0.5, 0.3333, 0.3613], ["N", 0.6667, 0.6667, 0.3613], ["N", 0.8333, 1.0, 0.3613], ["N", 0.6667, 0.1667, 0.3613], ["N", 0.8333, 0.5, 0.3613], ["N", 0.0, 0.8333, 0.3613], ["N", 1.0, 0.3333, 0.3613], ["H", 0.3333, 1.0, 0.3396], ["H", 0.1667, 0.1667, 0.3396], ["H", 0.3333, 0.5, 0.3396], ["H", 0.5, 0.8333, 0.3396], ["H", 0.6667, 0.6667, 0.3396], ["H", 0.6667, 0.1667, 0.3396], ["H", 0.8333, 0.5, 0.3396], ["H", 0.0, 0.8333, 0.3396], ["H", 1.0, 0.3333, 0.3396], ["Ga", 0.0073, 0.506, 0.9996], ["Ga", 0.165, 0.8344, 0.9994], ["Ga", 0.9976, 0.9963, 0.0001], ["Ga", 0.1513, 0.3189, 0.9958], ["Ga", 0.3319, 0.6669, 0.0003], ["Ga", 0.333, 0.1706, 0.9998], ["Ga", 0.4959, 0.4973, 0.0004], ["Ga", 0.6621, 0.8295, 0.0008], ["Ga", 0.4958, 0.0026, 0.0017], ["Ga", 0.6637, 0.3364, 0.0016], ["Ga", 0.8344, 0.6659, 0.0004], ["Ga", 0.8289, 0.1694, 0.9983], ["N", 0.1703, 0.6713, 0.0146], ["N", 0.329, 0.0023, 0.0135], ["N", 0.1635, 0.1651, 0.0135], ["N", 0.3215, 0.4936, 0.0115], ["N", 0.4959, 0.8335, 0.014], ["N", 0.4963, 0.334, 0.0151], ["N", 0.6651, 0.6643, 0.0139], ["N", 0.829, 0.0017, 0.0121], ["N", 0.6656, 0.1689, 0.0139], ["N", 0.838, 0.4997, 0.0141], ["N", 0.999, 0.8318, 0.0141], ["N", 0.9951, 0.332, 0.0122], ["Ga", 0.1672, 0.6675, 0.0553], ["Ga", 0.3321, 0.0004, 0.0548], ["Ga", 0.1667, 0.1672, 0.0545], ["Ga", 0.3305, 0.4982, 0.054], ["Ga", 0.4991, 0.833, 0.0553], ["Ga", 0.4992, 0.3331, 0.0556], ["Ga", 0.6667, 0.666, 0.055], ["Ga", 0.8332, 0.0009, 0.0543], ["Ga", 0.6675, 0.1675, 0.0551], ["Ga", 0.8347, 0.5001, 0.055], ["Ga", 0.0002, 0.8331, 0.0549], ["Ga", 0.9998, 0.3332, 0.054], ["N", 0.0, 0.5, 0.0687], ["N", 0.1667, 0.8333, 0.0687], ["N", 0.0, 0.0, 0.0687], ["N", 0.1667, 0.3333, 0.0687], ["N", 0.3333, 0.6667, 0.0687], ["N", 0.3333, 0.1667, 0.0687], ["N", 0.5, 0.5, 0.0687], ["N", 0.6667, 0.8333, 0.0687], ["N", 0.5, 0.0, 0.0687], ["N", 0.6667, 0.3333, 0.0687], ["N", 0.8333, 0.6667, 0.0687], ["N", 0.8333, 0.1667, 0.0687], ["Ga", 0.0, 0.5, 0.1102], ["Ga", 0.1667, 0.8333, 0.1102], ["Ga", 0.0, 0.0, 0.1102], ["Ga", 0.1667, 0.3333, 0.1102], ["Ga", 0.3333, 0.6667, 0.1102], ["Ga", 0.3333, 0.1667, 0.1102], ["Ga", 0.5, 0.5, 0.1102], ["Ga", 0.6667, 0.8333, 0.1102], ["Ga", 0.5, 0.0, 0.1102], ["Ga", 0.6667, 0.3333, 0.1102], ["Ga", 0.8333, 0.6667, 0.1102], ["Ga", 0.8333, 0.1667, 0.1102], ["N", 0.1667, 0.6667, 0.1238], ["N", 0.3333, 1.0, 0.1238], ["N", 0.1667, 0.1667, 0.1238], ["N", 0.3333, 0.5, 0.1238], ["N", 0.5, 0.8333, 0.1238], ["N", 0.5, 0.3333, 0.1238], ["N", 0.6667, 0.6667, 0.1238], ["N", 0.8333, 1.0, 0.1238], ["N", 0.6667, 0.1667, 0.1238], ["N", 0.8333, 0.5, 0.1238], ["N", 0.0, 0.8333, 0.1238], ["N", 1.0, 0.3333, 0.1238], ["Ga", 0.1667, 0.6667, 0.1653], ["Ga", 0.3333, 1.0, 0.1653], ["Ga", 0.1667, 0.1667, 0.1653], ["Ga", 0.3333, 0.5, 0.1653], ["Ga", 0.5, 0.8333, 0.1653], ["Ga", 0.5, 0.3333, 0.1653], ["Ga", 0.6667, 0.6667, 0.1653], ["Ga", 0.8333, 1.0, 0.1653], ["Ga", 0.6667, 0.1667, 0.1653], ["Ga", 0.8333, 0.5, 0.1653], ["Ga", 0.0, 0.8333, 0.1653], ["Ga", 1.0, 0.3333, 0.1653], ["N", 0.0, 0.5, 0.1789], ["N", 0.1667, 0.8333, 0.1789], ["N", 0.0, 0.0, 0.1789], ["N", 0.1667, 0.3333, 0.1789], ["N", 0.3333, 0.6667, 0.1789], ["N", 0.3333, 0.1667, 0.1789], ["N", 0.5, 0.5, 0.1789], ["N", 0.6667, 0.8333, 0.1789], ["N", 0.5, 0.0, 0.1789], ["N", 0.6667, 0.3333, 0.1789], ["N", 0.8333, 0.6667, 0.1789], ["N", 0.8333, 0.1667, 0.1789], ["Ga", 0.0, 0.5, 0.2204], ["Ga", 0.1667, 0.8333, 0.2204], ["Ga", 0.0, 0.0, 0.2204], ["Ga", 0.1667, 0.3333, 0.2204], ["Ga", 0.3333, 0.6667, 0.2204], ["Ga", 0.3333, 0.1667, 0.2204], ["Ga", 0.5, 0.5, 0.2204], ["Ga", 0.6667, 0.8333, 0.2204], ["Ga", 0.5, 0.0, 0.2204], ["Ga", 0.6667, 0.3333, 0.2204], ["Ga", 0.8333, 0.6667, 0.2204], ["Ga", 0.8333, 0.1667, 0.2204], ["N", 0.1667, 0.6667, 0.234], ["N", 0.3333, 1.0, 0.234], ["N", 0.1667, 0.1667, 0.234], ["N", 0.3333, 0.5, 0.234], ["N", 0.5, 0.8333, 0.234], ["N", 0.5, 0.3333, 0.234], ["N", 0.6667, 0.6667, 0.234], ["N", 0.8333, 1.0, 0.234], ["N", 0.6667, 0.1667, 0.234], ["N", 0.8333, 0.5, 0.234], ["N", 0.0, 0.8333, 0.234], ["N", 1.0, 0.3333, 0.234], ["H", 0.3333, 1.0, 0.2556], ["H", 0.1667, 0.1667, 0.2556], ["H", 0.3333, 0.5, 0.2556], ["H", 0.5, 0.8333, 0.2556], ["H", 0.6667, 0.6667, 0.2556], ["H", 0.6667, 0.1667, 0.2556], ["H", 0.8333, 0.5, 0.2556], ["H", 0.0, 0.8333, 0.2556], ["H", 1.0, 0.3333, 0.2556], ["Si", 0.5076, 0.7697, 0.9399], ["O", 0.265, 0.7727, 0.622], ["Si", 0.0296, 0.102, 0.9413], ["O", 0.6565, 0.5319, 0.9225], ["Si", 0.3586, 0.0252, 0.7813], ["O", 0.3421, 0.2062, 0.962], ["O", 0.4385, 0.4318, 0.81], ["O", 0.8674, 0.5281, 0.6747], ["O", 0.5288, 0.8281, 0.767], ["O", 0.1676, 0.0663, 0.6803], ["O", 0.8548, 0.2371, 0.6265], ["Si", 0.4869, 0.8962, 0.7411], ["O", 0.688, 0.2544, 0.7667], ["Si", 0.0648, 0.8817, 0.7571], ["O", 0.2689, 0.0771, 0.8628], ["O", 0.5076, 0.9787, 0.6348], ["O", 0.7346, 0.669, 0.6721], ["O", 0.3981, 0.9626, 0.7542], ["Si", 0.3794, 0.0569, 0.8828], ["O", 0.3463, 0.7082, 0.955], ["O", 0.0806, 0.5318, 0.963], ["Si", 0.9646, 0.9535, 0.8052], ["O", 0.064, 0.9232, 0.8286], ["O", 0.3995, 0.1398, 0.9115], ["Si", 0.8926, 0.2806, 0.8726], ["O", 0.55, 0.355, 0.8591], ["Si", 0.3225, 0.4744, 0.8197], ["O", 0.4935, 0.6489, 0.9178], ["O", 0.6732, 0.4573, 0.7969], ["O", 0.039, 0.1097, 0.7917], ["O", 0.9104, 0.7145, 0.6321], ["O", 0.0684, 0.8395, 0.8826], ["O", 0.0052, 0.7939, 0.6841], ["O", 0.8827, 0.9392, 0.6882], ["O", 0.9414, 0.3113, 0.9059], ["O", 0.0665, 0.6288, 0.8002], ["O", 0.4959, 0.6161, 0.6889], ["O", 0.4259, 0.1885, 0.6526], ["O", 0.2425, 0.5139, 0.7063], ["Si", 0.75, 0.5035, 0.9458], ["O", 0.7421, 0.0625, 0.6781], ["O", 0.0512, 0.9546, 0.729], ["O", 0.1771, 0.5743, 0.7558], ["O", 0.6477, 0.2344, 0.8214], ["Si", 0.165, 0.7637, 0.8855], ["O", 0.177, 0.8115, 0.9612], ["O", 0.3262, 0.893, 0.8862], ["O", 0.1718, 0.3739, 0.8045], ["O", 0.8382, 0.2539, 0.7231], ["Si", 0.3233, 0.2103, 0.9292], ["O", 0.617, 0.658, 0.7827], ["O", 0.8441, 0.6457, 0.9626], ["O", 0.6262, 0.2127, 0.6897], ["Si", 0.9915, 0.2677, 0.6456], ["O", 0.4067, 0.7769, 0.7177], ["O", 0.6233, 0.8046, 0.9634], ["O", 0.1521, 0.3211, 0.7501], ["O", 0.6627, 0.649, 0.8357], ["Si", 0.6157, 0.2911, 0.7924], ["O", 0.9122, 0.477, 0.7553], ["O", 0.9505, 0.3453, 0.6706], ["O", 0.9665, 0.1103, 0.6489], ["O", 0.7254, 0.8808, 0.6378], ["Si", 0.8801, 0.423, 0.6526], ["Si", 0.2379, 0.485, 0.7403], ["Si", 0.8439, 0.3095, 0.755], ["Si", 0.0264, 0.9411, 0.6953], ["O", 0.451, 0.1926, 0.7851], ["O", 0.5033, 0.0337, 0.9637], ["O", 0.1609, 0.1334, 0.9202], ["Si", 0.6969, 0.8109, 0.8427], ["O", 0.366, 0.7277, 0.6652], ["O", 0.0695, 0.2413, 0.9603], ["Si", 0.3657, 0.8562, 0.649], ["Zn", 0.5037, 0.9555, 0.8355], ["O", 0.7613, 0.8527, 0.8749], ["O", 0.9389, 0.8462, 0.7794], ["O", 0.9264, 0.2624, 0.777], ["O", 0.7793, 0.3338, 0.8684], ["O", 0.5141, 0.5303, 0.6366], ["O", 0.4682, 0.504, 0.9629], ["O", 0.8979, 0.0445, 0.9183], ["Si", 0.88, 0.6757, 0.6652], ["Si", 0.4793, 0.6695, 0.7762], ["O", 0.9926, 0.9738, 0.9621], ["O", 0.6193, 0.0209, 0.7262], ["Si", 0.8691, 0.0125, 0.8849], ["Si", 0.5083, 0.519, 0.9306], ["Si", 0.378, 0.6577, 0.6944], ["O", 0.8488, 0.4529, 0.93], ["O", 0.2915, 0.9258, 0.6671], ["Si", 0.6037, 0.5492, 0.8075], ["O", 0.8161, 0.1104, 0.87], ["O", 0.988, 0.516, 0.6288], ["Si", 0.5773, 0.2888, 0.6671], ["O", 0.3751, 0.6256, 0.8037], ["O", 0.074, 0.7441, 0.7503], ["Zn", 0.0647, 0.5171, 0.8324], ["O", 0.665, 0.1868, 0.9163], ["O", 0.3987, 0.5569, 0.7509], ["O", 0.7851, 0.1786, 0.9561], ["O", 0.5694, 0.836, 0.8381], ["Si", 0.6166, 0.0659, 0.9403], ["O", 0.0105, 0.3535, 0.8496], ["O", 0.6997, 0.344, 0.6404], ["O", 0.392, 0.3715, 0.9141], ["Si", 0.0725, 0.2628, 0.7809], ["Si", 0.8236, 0.2976, 0.928], ["Si", 0.8179, 0.9873, 0.6625], ["Si", 0.0572, 0.6063, 0.7659], ["Si", 0.1787, 0.6799, 0.9476], ["O", 0.5594, 0.4116, 0.6809], ["Si", 0.7103, 0.1399, 0.7035], ["O", 0.1482, 0.6726, 0.9133], ["O", 0.6485, 0.3674, 0.9644], ["O", 0.3183, 0.4736, 0.8533], ["Si", 0.1005, 0.9731, 0.8629], ["Zn", 0.4185, 0.4018, 0.8708], ["O", 0.8224, 0.9147, 0.8208], ["Si", 0.5717, 0.5564, 0.6687], ["O", 0.2044, 0.0369, 0.6252], ["O", 0.1447, 0.3576, 0.6321], ["O", 0.0178, 0.0523, 0.8695], ["O", 0.2016, 0.9911, 0.775], ["Si", 0.6278, 0.2709, 0.8544], ["O", 0.5656, 0.9192, 0.9233], ["O", 0.1449, 0.6901, 0.8547], ["O", 0.5219, 0.1042, 0.8643], ["Si", 0.269, 0.0541, 0.6573], ["O", 0.3555, 0.9426, 0.8105], ["Zn", 0.1633, 0.8055, 0.8211]]}, "structure_after_r2scan": {"lattice_angstrom": [[9.567, 5.524, 0.0], [-9.567, 5.524, 0.0], [0.0, 0.0, 47.136]], "sites_fractional": [["Ga", 0.9975, 0.4979, 0.5915], ["Ga", 0.1754, 0.8312, 0.5951], ["Ga", 0.0089, 0.0036, 0.5927], ["Ga", 0.168, 0.3411, 0.5946], ["Ga", 0.3245, 0.6754, 0.5934], ["Ga", 0.3242, 0.1522, 0.5957], ["Ga", 0.5037, 0.5061, 0.5988], ["Ga", 0.677, 0.8388, 0.5997], ["Ga", 0.5055, 0.9972, 0.5964], ["Ga", 0.6681, 0.3314, 0.5967], ["Ga", 0.8411, 0.6696, 0.5964], ["Ga", 0.8371, 0.1717, 0.591], ["N", 0.158, 0.6619, 0.5775], ["N", 0.341, 0.9981, 0.5809], ["N", 0.1705, 0.1734, 0.5816], ["N", 0.3383, 0.5089, 0.5836], ["N", 0.5074, 0.8316, 0.5828], ["N", 0.496, 0.3296, 0.5858], ["N", 0.6727, 0.6709, 0.584], ["N", 0.839, 0.0014, 0.5821], ["N", 0.6644, 0.1665, 0.5816], ["N", 0.8259, 0.4974, 0.5813], ["N", 0.0085, 0.837, 0.5818], ["N", 0.0044, 0.3364, 0.5783], ["Ga", 0.1657, 0.6662, 0.5381], ["Ga", 0.3346, 0.9994, 0.5401], ["Ga", 0.1674, 0.1682, 0.5399], ["Ga", 0.3345, 0.5017, 0.5411], ["Ga", 0.502, 0.8334, 0.541], ["Ga", 0.4997, 0.3331, 0.5417], ["Ga", 0.6676, 0.6679, 0.5418], ["Ga", 0.8331, 0.9989, 0.5401], ["Ga", 0.6648, 0.1666, 0.5401], ["Ga", 0.8317, 0.4997, 0.5401], ["Ga", 0.0013, 0.8329, 0.5402], ["Ga", 0.0014, 0.3345, 0.5385], ["N", 0.0, 0.5, 0.5266], ["N", 0.1667, 0.8333, 0.5266], ["N", 0.0, 0.0, 0.5266], ["N", 0.1667, 0.3333, 0.5266], ["N", 0.3333, 0.6667, 0.5266], ["N", 0.3333, 0.1667, 0.5266], ["N", 0.5, 0.5, 0.5266], ["N", 0.6667, 0.8333, 0.5266], ["N", 0.5, 0.0, 0.5266], ["N", 0.6667, 0.3333, 0.5266], ["N", 0.8333, 0.6667, 0.5266], ["N", 0.8333, 0.1667, 0.5266], ["Ga", 0.0, 0.5, 0.485], ["Ga", 0.1667, 0.8333, 0.485], ["Ga", 0.0, 0.0, 0.485], ["Ga", 0.1667, 0.3333, 0.485], ["Ga", 0.3333, 0.6667, 0.485], ["Ga", 0.3333, 0.1667, 0.485], ["Ga", 0.5, 0.5, 0.485], ["Ga", 0.6667, 0.8333, 0.485], ["Ga", 0.5, 0.0, 0.485], ["Ga", 0.6667, 0.3333, 0.485], ["Ga", 0.8333, 0.6667, 0.485], ["Ga", 0.8333, 0.1667, 0.485], ["N", 0.1667, 0.6667, 0.4715], ["N", 0.3333, 1.0, 0.4715], ["N", 0.1667, 0.1667, 0.4715], ["N", 0.3333, 0.5, 0.4715], ["N", 0.5, 0.8333, 0.4715], ["N", 0.5, 0.3333, 0.4715], ["N", 0.6667, 0.6667, 0.4715], ["N", 0.8333, 1.0, 0.4715], ["N", 0.6667, 0.1667, 0.4715], ["N", 0.8333, 0.5, 0.4715], ["N", 0.0, 0.8333, 0.4715], ["N", 1.0, 0.3333, 0.4715], ["Ga", 0.1667, 0.6667, 0.43], ["Ga", 0.3333, 1.0, 0.43], ["Ga", 0.1667, 0.1667, 0.43], ["Ga", 0.3333, 0.5, 0.43], ["Ga", 0.5, 0.8333, 0.43], ["Ga", 0.5, 0.3333, 0.43], ["Ga", 0.6667, 0.6667, 0.43], ["Ga", 0.8333, 1.0, 0.43], ["Ga", 0.6667, 0.1667, 0.43], ["Ga", 0.8333, 0.5, 0.43], ["Ga", 0.0, 0.8333, 0.43], ["Ga", 1.0, 0.3333, 0.43], ["N", 0.0, 0.5, 0.4164], ["N", 0.1667, 0.8333, 0.4164], ["N", 0.0, 0.0, 0.4164], ["N", 0.1667, 0.3333, 0.4164], ["N", 0.3333, 0.6667, 0.4164], ["N", 0.3333, 0.1667, 0.4164], ["N", 0.5, 0.5, 0.4164], ["N", 0.6667, 0.8333, 0.4164], ["N", 0.5, 0.0, 0.4164], ["N", 0.6667, 0.3333, 0.4164], ["N", 0.8333, 0.6667, 0.4164], ["N", 0.8333, 0.1667, 0.4164], ["Ga", 0.0, 0.5, 0.3749], ["Ga", 0.1667, 0.8333, 0.3749], ["Ga", 0.0, 0.0, 0.3749], ["Ga", 0.1667, 0.3333, 0.3749], ["Ga", 0.3333, 0.6667, 0.3749], ["Ga", 0.3333, 0.1667, 0.3749], ["Ga", 0.5, 0.5, 0.3749], ["Ga", 0.6667, 0.8333, 0.3749], ["Ga", 0.5, 0.0, 0.3749], ["Ga", 0.6667, 0.3333, 0.3749], ["Ga", 0.8333, 0.6667, 0.3749], ["Ga", 0.8333, 0.1667, 0.3749], ["N", 0.1667, 0.6667, 0.3613], ["N", 0.3333, 1.0, 0.3613], ["N", 0.1667, 0.1667, 0.3613], ["N", 0.3333, 0.5, 0.3613], ["N", 0.5, 0.8333, 0.3613], ["N", 0.5, 0.3333, 0.3613], ["N", 0.6667, 0.6667, 0.3613], ["N", 0.8333, 1.0, 0.3613], ["N", 0.6667, 0.1667, 0.3613], ["N", 0.8333, 0.5, 0.3613], ["N", 0.0, 0.8333, 0.3613], ["N", 1.0, 0.3333, 0.3613], ["H", 0.3333, 1.0, 0.3396], ["H", 0.1667, 0.1667, 0.3396], ["H", 0.3333, 0.5, 0.3396], ["H", 0.5, 0.8333, 0.3396], ["H", 0.6667, 0.6667, 0.3396], ["H", 0.6667, 0.1667, 0.3396], ["H", 0.8333, 0.5, 0.3396], ["H", 0.0, 0.8333, 0.3396], ["H", 1.0, 0.3333, 0.3396], ["Ga", 0.0081, 0.5055, 0.0001], ["Ga", 0.1658, 0.8342, 0.9996], ["Ga", 0.9985, 0.9959, 0.0003], ["Ga", 0.1515, 0.3183, 0.996], ["Ga", 0.3323, 0.6668, 0.0009], ["Ga", 0.3333, 0.1705, 0.0001], ["Ga", 0.4965, 0.4974, 0.0008], ["Ga", 0.6625, 0.8292, 0.001], ["Ga", 0.4968, 0.0026, 0.0018], ["Ga", 0.6646, 0.3368, 0.0017], ["Ga", 0.8351, 0.6654, 0.0005], ["Ga", 0.8295, 0.1688, 0.9989], ["N", 0.171, 0.6713, 0.0149], ["N", 0.3299, 0.0023, 0.0135], ["N", 0.1641, 0.165, 0.0136], ["N", 0.3223, 0.4934, 0.0116], ["N", 0.4967, 0.8335, 0.0141], ["N", 0.4973, 0.334, 0.0151], ["N", 0.666, 0.6645, 0.0139], ["N", 0.8297, 0.0012, 0.0122], ["N", 0.6665, 0.1691, 0.014], ["N", 0.8387, 0.4997, 0.0142], ["N", 0.9997, 0.8313, 0.0141], ["N", 0.996, 0.3316, 0.0124], ["Ga", 0.1672, 0.6676, 0.0555], ["Ga", 0.3321, 0.0003, 0.0549], ["Ga", 0.1667, 0.1672, 0.0546], ["Ga", 0.3306, 0.4981, 0.0541], ["Ga", 0.4992, 0.8332, 0.0553], ["Ga", 0.4993, 0.3332, 0.0556], ["Ga", 0.6669, 0.6661, 0.055], ["Ga", 0.8331, 0.0008, 0.0544], ["Ga", 0.6675, 0.1675, 0.0552], ["Ga", 0.8347, 0.5002, 0.0551], ["Ga", 0.0003, 0.833, 0.055], ["Ga", 0.9998, 0.3331, 0.0542], ["N", 0.0, 0.5, 0.0687], ["N", 0.1667, 0.8333, 0.0687], ["N", 0.0, 0.0, 0.0687], ["N", 0.1667, 0.3333, 0.0687], ["N", 0.3333, 0.6667, 0.0687], ["N", 0.3333, 0.1667, 0.0687], ["N", 0.5, 0.5, 0.0687], ["N", 0.6667, 0.8333, 0.0687], ["N", 0.5, 0.0, 0.0687], ["N", 0.6667, 0.3333, 0.0687], ["N", 0.8333, 0.6667, 0.0687], ["N", 0.8333, 0.1667, 0.0687], ["Ga", 0.0, 0.5, 0.1102], ["Ga", 0.1667, 0.8333, 0.1102], ["Ga", 0.0, 0.0, 0.1102], ["Ga", 0.1667, 0.3333, 0.1102], ["Ga", 0.3333, 0.6667, 0.1102], ["Ga", 0.3333, 0.1667, 0.1102], ["Ga", 0.5, 0.5, 0.1102], ["Ga", 0.6667, 0.8333, 0.1102], ["Ga", 0.5, 0.0, 0.1102], ["Ga", 0.6667, 0.3333, 0.1102], ["Ga", 0.8333, 0.6667, 0.1102], ["Ga", 0.8333, 0.1667, 0.1102], ["N", 0.1667, 0.6667, 0.1238], ["N", 0.3333, 1.0, 0.1238], ["N", 0.1667, 0.1667, 0.1238], ["N", 0.3333, 0.5, 0.1238], ["N", 0.5, 0.8333, 0.1238], ["N", 0.5, 0.3333, 0.1238], ["N", 0.6667, 0.6667, 0.1238], ["N", 0.8333, 1.0, 0.1238], ["N", 0.6667, 0.1667, 0.1238], ["N", 0.8333, 0.5, 0.1238], ["N", 0.0, 0.8333, 0.1238], ["N", 1.0, 0.3333, 0.1238], ["Ga", 0.1667, 0.6667, 0.1653], ["Ga", 0.3333, 1.0, 0.1653], ["Ga", 0.1667, 0.1667, 0.1653], ["Ga", 0.3333, 0.5, 0.1653], ["Ga", 0.5, 0.8333, 0.1653], ["Ga", 0.5, 0.3333, 0.1653], ["Ga", 0.6667, 0.6667, 0.1653], ["Ga", 0.8333, 1.0, 0.1653], ["Ga", 0.6667, 0.1667, 0.1653], ["Ga", 0.8333, 0.5, 0.1653], ["Ga", 0.0, 0.8333, 0.1653], ["Ga", 1.0, 0.3333, 0.1653], ["N", 0.0, 0.5, 0.1789], ["N", 0.1667, 0.8333, 0.1789], ["N", 0.0, 0.0, 0.1789], ["N", 0.1667, 0.3333, 0.1789], ["N", 0.3333, 0.6667, 0.1789], ["N", 0.3333, 0.1667, 0.1789], ["N", 0.5, 0.5, 0.1789], ["N", 0.6667, 0.8333, 0.1789], ["N", 0.5, 0.0, 0.1789], ["N", 0.6667, 0.3333, 0.1789], ["N", 0.8333, 0.6667, 0.1789], ["N", 0.8333, 0.1667, 0.1789], ["Ga", 0.0, 0.5, 0.2204], ["Ga", 0.1667, 0.8333, 0.2204], ["Ga", 0.0, 0.0, 0.2204], ["Ga", 0.1667, 0.3333, 0.2204], ["Ga", 0.3333, 0.6667, 0.2204], ["Ga", 0.3333, 0.1667, 0.2204], ["Ga", 0.5, 0.5, 0.2204], ["Ga", 0.6667, 0.8333, 0.2204], ["Ga", 0.5, 0.0, 0.2204], ["Ga", 0.6667, 0.3333, 0.2204], ["Ga", 0.8333, 0.6667, 0.2204], ["Ga", 0.8333, 0.1667, 0.2204], ["N", 0.1667, 0.6667, 0.234], ["N", 0.3333, 1.0, 0.234], ["N", 0.1667, 0.1667, 0.234], ["N", 0.3333, 0.5, 0.234], ["N", 0.5, 0.8333, 0.234], ["N", 0.5, 0.3333, 0.234], ["N", 0.6667, 0.6667, 0.234], ["N", 0.8333, 1.0, 0.234], ["N", 0.6667, 0.1667, 0.234], ["N", 0.8333, 0.5, 0.234], ["N", 0.0, 0.8333, 0.234], ["N", 1.0, 0.3333, 0.234], ["H", 0.3333, 1.0, 0.2556], ["H", 0.1667, 0.1667, 0.2556], ["H", 0.3333, 0.5, 0.2556], ["H", 0.5, 0.8333, 0.2556], ["H", 0.6667, 0.6667, 0.2556], ["H", 0.6667, 0.1667, 0.2556], ["H", 0.8333, 0.5, 0.2556], ["H", 0.0, 0.8333, 0.2556], ["H", 1.0, 0.3333, 0.2556], ["Si", 0.5085, 0.7686, 0.9397], ["O", 0.2647, 0.7673, 0.6226], ["Si", 0.0306, 0.0997, 0.9415], ["O", 0.6587, 0.5299, 0.9224], ["Si", 0.3604, 0.0141, 0.7824], ["O", 0.3418, 0.2037, 0.9622], ["O", 0.4408, 0.4213, 0.8111], ["O", 0.8693, 0.522, 0.6755], ["O", 0.5332, 0.8164, 0.7666], ["O", 0.1726, 0.0587, 0.6815], ["O", 0.8533, 0.226, 0.6272], ["Si", 0.4872, 0.8845, 0.7415], ["O", 0.6903, 0.2433, 0.7678], ["Si", 0.0662, 0.8703, 0.7577], ["O", 0.269, 0.0724, 0.8633], ["O", 0.5087, 0.971, 0.6351], ["O", 0.7345, 0.6616, 0.6745], ["O", 0.3994, 0.9492, 0.7556], ["Si", 0.3785, 0.0515, 0.8833], ["O", 0.3476, 0.7074, 0.9547], ["O", 0.0828, 0.5304, 0.9637], ["Si", 0.9653, 0.9435, 0.8056], ["O", 0.0644, 0.9148, 0.8293], ["O", 0.3979, 0.1336, 0.9121], ["Si", 0.8935, 0.2732, 0.8729], ["O", 0.5523, 0.348, 0.86], ["Si", 0.3247, 0.4648, 0.8202], ["O", 0.4956, 0.6469, 0.9181], ["O", 0.6751, 0.4465, 0.798], ["O", 0.0407, 0.0997, 0.7922], ["O", 0.9025, 0.7039, 0.6327], ["O", 0.068, 0.8353, 0.8834], ["O", 0.0075, 0.7868, 0.684], ["O", 0.887, 0.9336, 0.6886], ["O", 0.9418, 0.3059, 0.9062], ["O", 0.0678, 0.6201, 0.8009], ["O", 0.4913, 0.6018, 0.6895], ["O", 0.4291, 0.181, 0.6535], ["O", 0.2396, 0.5038, 0.7069], ["Si", 0.7518, 0.5014, 0.9457], ["O", 0.745, 0.0539, 0.6787], ["O", 0.0515, 0.9431, 0.7297], ["O", 0.1793, 0.5632, 0.7572], ["O", 0.6466, 0.2232, 0.8223], ["Si", 0.1632, 0.7581, 0.886], ["O", 0.1777, 0.8092, 0.9615], ["O", 0.3245, 0.8873, 0.8866], ["O", 0.1743, 0.3634, 0.8053], ["O", 0.8395, 0.2409, 0.7241], ["Si", 0.3239, 0.2077, 0.9294], ["O", 0.6186, 0.6453, 0.783], ["O", 0.844, 0.6431, 0.9628], ["O", 0.6315, 0.2072, 0.6902], ["Si", 0.9913, 0.2603, 0.6459], ["O", 0.404, 0.7649, 0.7182], ["O", 0.6233, 0.8054, 0.9635], ["O", 0.1529, 0.3105, 0.7507], ["O", 0.6645, 0.6404, 0.8362], ["Si", 0.6164, 0.2803, 0.793], ["O", 0.914, 0.4659, 0.7561], ["O", 0.9504, 0.3382, 0.671], ["O", 0.9699, 0.1041, 0.6493], ["O", 0.7292, 0.874, 0.6379], ["Si", 0.8812, 0.4175, 0.6531], ["Si", 0.2384, 0.4743, 0.7409], ["Si", 0.8456, 0.2985, 0.7559], ["Si", 0.0296, 0.9332, 0.6958], ["O", 0.452, 0.1819, 0.7856], ["O", 0.5051, 0.0298, 0.9638], ["O", 0.1619, 0.1331, 0.9203], ["Si", 0.698, 0.8022, 0.8432], ["O", 0.3681, 0.7198, 0.6655], ["O", 0.0691, 0.2385, 0.9605], ["Si", 0.3674, 0.8484, 0.6494], ["Zn", 0.5055, 0.9478, 0.8374], ["O", 0.7626, 0.8448, 0.8754], ["O", 0.9408, 0.8354, 0.78], ["O", 0.9283, 0.2527, 0.778], ["O", 0.7812, 0.3275, 0.8685], ["O", 0.5204, 0.5229, 0.6371], ["O", 0.4731, 0.5027, 0.9631], ["O", 0.8979, 0.0384, 0.9187], ["Si", 0.8784, 0.668, 0.6659], ["Si", 0.4819, 0.6579, 0.7762], ["O", 0.9957, 0.9728, 0.9625], ["O", 0.6162, 0.0104, 0.726], ["Si", 0.8688, 0.005, 0.8853], ["Si", 0.5108, 0.5172, 0.9307], ["Si", 0.3754, 0.6466, 0.6947], ["O", 0.8512, 0.4507, 0.9301], ["O", 0.296, 0.9187, 0.6682], ["Si", 0.6057, 0.5391, 0.8082], ["O", 0.8149, 0.1029, 0.8706], ["O", 0.9889, 0.5093, 0.6292], ["Si", 0.5806, 0.2819, 0.6677], ["O", 0.3793, 0.6152, 0.8038], ["O", 0.0757, 0.733, 0.7507], ["Zn", 0.0644, 0.5105, 0.8335], ["O", 0.6651, 0.1855, 0.9164], ["O", 0.3995, 0.5445, 0.7511], ["O", 0.7857, 0.1764, 0.9561], ["O", 0.5701, 0.8269, 0.8387], ["Si", 0.6181, 0.0639, 0.9402], ["O", 0.0119, 0.3454, 0.85], ["O", 0.7019, 0.3387, 0.641], ["O", 0.3949, 0.3687, 0.9144], ["Si", 0.0746, 0.2531, 0.7816], ["Si", 0.8242, 0.2947, 0.9281], ["Si", 0.8214, 0.9802, 0.6628], ["Si", 0.0589, 0.5958, 0.7666], ["Si", 0.18, 0.6777, 0.948], ["O", 0.5617, 0.4034, 0.6818], ["Si", 0.7121, 0.1308, 0.704], ["O", 0.1465, 0.6675, 0.9138], ["O", 0.6512, 0.3654, 0.9644], ["O", 0.3194, 0.4659, 0.8538], ["Si", 0.1007, 0.9677, 0.8632], ["Zn", 0.4199, 0.3942, 0.8712], ["O", 0.8232, 0.905, 0.8212], ["Si", 0.5727, 0.5476, 0.6696], ["O", 0.2082, 0.0282, 0.6261], ["O", 0.1445, 0.3516, 0.6326], ["O", 0.0176, 0.0466, 0.8698], ["O", 0.2026, 0.9779, 0.7759], ["Si", 0.6286, 0.2628, 0.8551], ["O", 0.5672, 0.9178, 0.9228], ["O", 0.142, 0.6831, 0.8554], ["O", 0.522, 0.0972, 0.8653], ["Si", 0.2727, 0.0462, 0.6581], ["O", 0.3578, 0.9347, 0.812], ["Zn", 0.1641, 0.7977, 0.8215]]}, "definitions": "The barrier for holes is the channel's valence edge less the insulator's, and that for electrons is the insulator's conduction edge less the channel's. By our own rule, the glass's valence edge passes over one filled level for every 20 anions, which in oxides usually puts it 0.2 to 0.7 eV under the highest, and with nitrogen can put it further. Its conduction edge passes over up to as many empty levels that are spread over fewer than ten atoms.", "run_times": ["r²SCAN and HSE06 on the channel's crystal (4 atoms): 11 s on 16 vCPUs (Intel Xeon).", "melt, quench and vibrations of the glass with PET-MAD, 6 runs (116 atoms): 1,247 to 2,965 s each on 4 vCPUs (AMD EPYC, Intel Xeon).", "r²SCAN relaxation of the glass in the DFT code, 6 runs (116 atoms): 167 to 259 s each on 16 vCPUs (AMD EPYC, Intel Xeon).", "levels of the glass in the DFT code, once with HSE06 and twice with dielectric-dependent PBE0, 6 runs (116 atoms): 216 to 389 s each on 16 vCPUs (AMD EPYC, Intel Xeon).", "melt and quench of the insulator on the channel with PET-MAD, 10 runs (299 atoms): 785 to 2,115 s each on 16 vCPUs (AMD EPYC, Intel Xeon).", "r²SCAN relaxation of the stack in the DFT code, 10 runs (389 atoms): 312 to 669 s each on 16 vCPUs (AMD EPYC, Intel Xeon)."]}